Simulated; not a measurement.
{"formula": "Mg2SnO4", "space_group": "Imma", "property": "electric field gradients and quadrupole couplings", "method": {"name": "r²SCAN", "program": "dft", "known_error": "In our tests on 74 crystals, 83 quadrupole couplings of various elements lay typically 10% from the measured ones, and within 25% four times in five, though small ones can be far off."}, "notes": ["The gradients are for atoms at rest. Vzz is the tensor's principal value of largest size. A coupling is the size of eQVzz/h, for the isotope's tabulated quadrupole moment Q (Stone, IAEA, INDC(NDS)-0833, 2021). A site's number counts its element's sites in the structure's order.", "Spin–orbit coupling is left out, which can move the gradients at and beside Sn. In our tests it moved some heavy elements' by next to nothing, and Bi's in Bi₂Se₃ by over half.", "The remaining notes are on the crystal's structure and ground state.", "The gap in r²SCAN is typically 20 to 30% too narrow, by our tests."], "caution": "The crystal's structure or ground state is in some doubt; see the notes after the results.", "values": {"sites": {"Mg1": {"Vzz_1e21_V_per_m2": 0.85, "asymmetry": 0.23, "Vzz_axis": "at 83° to its shortest bond (to O)", "isotope": "25Mg", "quadrupole_coupling_size_MHz": 4.1, "highest_NQR_line_MHz": 1.22}, "Mg2": {"Vzz_1e21_V_per_m2": -0.51, "asymmetry": 0.8, "Vzz_axis": "along b", "isotope": "25Mg", "quadrupole_coupling_size_MHz": 2.44, "highest_NQR_line_MHz": 0.666}, "Sn": {"Vzz_1e21_V_per_m2": -11.3, "asymmetry": 0.49}, "O1": {"Vzz_1e21_V_per_m2": 6.15, "asymmetry": 0.32, "isotope": "17O", "quadrupole_coupling_size_MHz": 3.81, "highest_NQR_line_MHz": 1.12}, "O2": {"Vzz_1e21_V_per_m2": -4.99, "asymmetry": 0.46, "isotope": "17O", "quadrupole_coupling_size_MHz": 3.09, "highest_NQR_line_MHz": 0.892}}}, "structure": {"cell": {"a": 6.046, "b": 6.216, "c": 8.596}, "sites": [["Mg", "4c", 0.25, 0.25, 0.25], ["Mg", "4e", 0, 0.25, 0.6371], ["Sn", "4a", 0, 0, 0], ["O", "8h", 0, 0.0181, 0.2357], ["O", "8i", 0.2334, 0.25, 0.0037]], "relaxed_in": "r²SCAN", "starting_structure": "a calculated one from the Materials Project"}, "ground_state": {"method": "r²SCAN", "program": "dft", "energy_above_hull_meV_per_atom": 10, "magnetic_order": "none"}, "notes_on_the_results": {"notes": ["The remaining notes are on the crystal's structure and ground state.", "The crystal lies 10 meV per atom above another structure of this formula, one from Alexandria in space group P4_122."]}, "run_times": {"this_property": ["r²SCAN single point with electric field gradients (14 atoms, 6×6×6 k-mesh): 9 s on 4 vCPUs (AMD EPYC)."]}}